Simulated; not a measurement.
{"formula": "Y3AlTe6", "space_group": "Cmc2_1", "property": "electric field gradients and quadrupole couplings", "method": {"name": "r²SCAN+rVV10", "program": "dft", "known_error": "In our tests on 74 crystals, 83 quadrupole couplings of various elements lay typically 10% from the measured ones, and within 25% four times in five, though small ones can be far off."}, "notes": ["The gradients are for atoms at rest. Vzz is the tensor's principal value of largest size. A coupling is the size of eQVzz/h, for the isotope's tabulated quadrupole moment Q (Stone, IAEA, INDC(NDS)-0833, 2021). A site's number counts its element's sites in the structure's order.", "Spin–orbit coupling is left out, which can move the gradients at and beside Te. In our tests it moved some heavy elements' by next to nothing, and Bi's in Bi₂Se₃ by over half.", "The remaining notes are on the crystal's structure and ground state.", "The gap in r²SCAN+rVV10 is typically 20 to 30% too narrow, by our tests.", "With spin–orbit coupling a gap in r²SCAN+rVV10 is usually too narrow, so it needn't be nearer the real one than the gap without."], "caution": "The crystal's structure or ground state is in some doubt; see the notes after the results.", "values": {"sites": {"Y1": {"Vzz_1e21_V_per_m2": -4.06, "asymmetry": 0.43}, "Y2": {"Vzz_1e21_V_per_m2": -4.84, "asymmetry": 0.23}, "Al": {"Vzz_1e21_V_per_m2": 0.95, "asymmetry": 0.47, "Vzz_axis": "along b", "isotope": "27Al", "quadrupole_coupling_size_MHz": 3.37, "highest_NQR_line_MHz": 0.973}, "Te1": {"Vzz_1e21_V_per_m2": 26.3, "asymmetry": 0.15}, "Te2": {"Vzz_1e21_V_per_m2": 11.5, "asymmetry": 0.24}, "Te3": {"Vzz_1e21_V_per_m2": 4.08, "asymmetry": 0.7}, "Te4": {"Vzz_1e21_V_per_m2": 18.7, "asymmetry": 0.59}}}, "structure": {"cell": {"a": 12.063, "b": 14.838, "c": 7.194}, "sites": [["Y", "4a", 0, 0.0947, 0], ["Y", "8b", 0.1806, 0.4031, 0.1102], ["Al", "4a", 0, 0.2943, 0.6467], ["Te", "4a", 0, 0.2791, 0.2856], ["Te", "4a", 0, 0.4589, 0.791], ["Te", "8b", 0.164, 0.0387, 0.3029], ["Te", "8b", 0.1698, 0.2303, 0.8287]], "relaxed_in": "r²SCAN+rVV10", "starting_structure": "a calculated one from the Alexandria database"}, "ground_state": {"method": "r²SCAN+rVV10", "program": "dft", "energy_above_hull_meV_per_atom": 42, "magnetic_order": "none"}, "notes_on_the_results": {"notes": ["By Löwdin's projections, Al's p orbital along the axis of Vzz holds 0.59 electrons, and the two across it 0.63 each on average. These counts move charge from anions to cations, so they compare only between sites with like neighbours, and to about 0.03 electron. In our tests an imbalance of under 0.2 electron followed the gradient poorly.", "The remaining notes are on the crystal's structure and ground state.", "The ground state's band edges weren't searched for again with spin–orbit coupling, so its gap with that may be too wide."]}, "run_times": {"this_property": ["r²SCAN+rVV10 single point with electric field gradients (20 atoms, 72 k-points): 23 s on 16 vCPUs (AMD EPYC).", "r²SCAN+rVV10 single point (20 atoms, 72 k-points): 33 s on 16 vCPUs (AMD EPYC).", "Together these used 15 vCPU-minutes."]}}